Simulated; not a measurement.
{"material": "amorphous SiO₂/largely crystalline HfO₂ with an oxide layer of 50% Ba and 50% Dy", "family": "dipole layers between amorphous silica and largely crystalline hafnia", "design": {"dopant": "Dy", "codopant": "Ba", "share": 50}, "added_cations_1e14_per_cm2": {"Ba": 3.63, "Dy": 3.63}, "method": "Learned potentials made this structure. NEP89 quenched the two films, and PET-MAD relaxed them, and then, with every mass set to 25 u, melted the middle of the stack at 5000 K, held it at 3200 K for 4.5 ps, cooled it to 1400 K in 9 ps and then to 100 K, and relaxed it. r²SCAN in our DFT code at 500 eV (PAW, Γ point, dipole correction) then relaxed it for up to 12 steps, towards 0.12 eV/Å. Atoms tagged 0 stayed where the potentials put them, and those tagged 2 moved as one body. The undoped stacks' and crystalline oxides' values were calculated beforehand in our DFT code, with the same PAW files. A threshold shift is the vacuum step of a blank, which is the same stack with a layer of HfO₂, less this stack's. The learned potential is poor for open 4f shells, so it melted Y in place of Dy, and only the DFT relaxation tells the two apart. There Dy is trivalent, with its 4f electrons held in the core, so their levels are left out of the gap.", "check_against_measurements": "This method missed its check: for six elements, differences between mean shifts were 0.32 V off, where 0.25 was allowed and predicting no change gives 0.44. That supports a large change's direction, and not its size. The other quantities are unchecked. No measured shift was compared for Ba. Measured with Dy alone, in other stacks: about −0.25 V from a 1 nm cap, of which an unknown share reached the interface (Van Elshocht et al., Journal of Vacuum Science and Technology B 27, 209, 2009).", "limits": "There is no silicon channel, gate metal or fixed charge, and the layer was put at the interface by hand. The potentials have no explicit long-range electrostatics. PET-MAD's energies favour large dipoles more than r²SCAN's do, so it probably exaggerates differences between layers. The slab's free faces can set its gap. The melt's height is fixed by an assumed volume for each oxide, which the added thickness mostly repeats.", "note": "This is one small glass. Its step scatters from glass to glass by 0.6 to 1.2 V, depending on the layer, so only the mean of many is a prediction. A state's shares are as our DFT code divides it among the atoms, and another division would give other shares.", "caution": "Some of these results are doubtful; see the notes after them.", "zero_of_the_shifts": "The blank only adds HfO₂ to HfO₂, which should shift nothing, yet its vacuum step lies 0.26 ± 0.05 V from that of the stack with no layer, for an unknown cause. So the zero of these shifts is unsure by about that much, and those from the blank were mostly more negative than the measured ones.", "threshold_shift_of_all_cells_V": {"mean": -0.98, "standard_error": 0.08, "cells": 128, "mean_from_the_stack_with_no_layer": -0.715}, "r2SCAN": {"vacuum_step_hafnia_less_silica_eV": -0.425, "slab_gap_eV": 4.021, "highest_filled_state_shares": {"Si": 0.0, "O": 0.93, "Hf": 0.02, "Dy": 0.02, "Ba": 0.02}, "lowest_empty_state_shares": {"Si": 0.08, "O": 0.63, "Hf": 0.1, "Dy": 0.07, "Ba": 0.11}, "threshold_shift_V": -0.948, "largest_force_left_eV_per_angstrom": 0.072, "dopants": {"Ba": {"effective_coordination_number": 4.87, "oxygen_bond_angstrom": 2.69, "share_of_its_oxygens_on_Si": 0.57, "share_of_its_oxygens_on_Hf": 0.38}, "Dy": {"effective_coordination_number": 4.93, "oxygen_bond_angstrom": 2.23, "share_of_its_oxygens_on_Si": 0.31, "share_of_its_oxygens_on_Hf": 0.56}}, "Si_O_Si_bridges": 44, "oxygens_on_one_Si": 8, "O_O_bonds": 0}, "structure_from_the_learned_potentials": {"cell_angstrom": [10.5, 10.5, 30.0], "elements": "Si Si Si O Si O Si O O O O Si Si Si Si O O Si O Si Si O O Si O Si O O Si O O Si O Si O Si Si O Si Si Si O O O O O O O O Si O O O O Si O O O O O O O O O O O O O O O O O O Hf Hf O O O O O O O O O Hf O O O O O O O O Hf O O O Hf O Hf O O Hf O Hf Hf Hf O O O Hf O O Hf Hf O O Hf O O Hf Hf O O O Hf Hf O O Hf Hf O Hf O O O O Hf Hf O O Hf O O O O O O Dy O Ba Dy O O O Dy O Ba Ba O Ba Dy", "tags": "101111000111011101011101101001101000010001110000010101001001000001010111211112112111222122212111221211221122222222112222112121111211212112121221111111111111111111", "positions_angstrom": [[2.525, 6.717, 13.566], [4.583, 10.281, 6.412], [7.07, 6.842, 11.163], [0.376, 3.116, 13.413], [9.419, 10.319, 11.243], [8.395, 3.994, 10.317], [7.96, 3.932, 8.798], [3.571, 0.845, 5.654], [2.392, 4.998, 7.916], [8.2, 5.786, 15.726], [5.964, 6.783, 9.996], [7.212, 8.976, 13.181], [2.43, 1.911, 6.171], [0.623, 4.619, 12.808], [3.118, 5.147, 11.268], [3.214, 1.165, 10.39], [4.439, 0.126, 8.015], [8.595, 7.342, 15.62], [9.932, 1.533, 7.671], [8.365, 4.387, 11.852], [9.595, 2.085, 13.203], [2.034, 8.002, 12.831], [4.771, 2.489, 9.193], [4.46, 2.334, 10.844], [4.04, 3.862, 11.157], [3.667, 1.329, 8.817], [3.142, 6.156, 10.01], [2.744, 3.464, 5.743], [8.448, 7.494, 6.969], [8.276, 9.714, 12.195], [5.195, 1.696, 12.077], [3.612, 7.319, 6.699], [7.944, 8.321, 16.742], [7.721, 10.218, 6.231], [0.664, 5.128, 6.05], [2.115, 6.365, 8.748], [6.062, 6.389, 8.438], [8.334, 2.961, 12.595], [2.249, 4.91, 6.292], [8.604, 1.15, 8.524], [9.87, 1.815, 6.067], [1.601, 4.599, 11.527], [10.231, 9.078, 10.529], [8.579, 7.077, 10.593], [9.361, 3.34, 5.729], [0.924, 1.578, 5.602], [7.606, 2.42, 8.339], [9.434, 7.773, 8.247], [8.337, 8.736, 5.929], [9.902, 7.647, 9.772], [4.711, 6.505, 7.578], [10.175, 7.628, 15.55], [7.852, 10.403, 7.843], [10.202, 0.868, 12.251], [9.651, 4.77, 6.473], [9.295, 4.494, 8.046], [0.713, 6.691, 9.58], [6.132, 10.405, 5.886], [3.072, 6.178, 5.643], [7.119, 5.431, 12.042], [4.128, 8.732, 6.113], [7.008, 7.414, 7.663], [8.808, 6.131, 6.139], [6.715, 4.896, 8.427], [2.352, 7.602, 7.709], [7.963, 7.941, 14.19], [8.712, 0.802, 5.487], [3.197, 6.848, 15.034], [2.51, 1.845, 7.798], [8.888, 0.786, 10.06], [6.43, 7.921, 12.178], [9.681, 5.178, 12.354], [8.654, 1.653, 24.439], [3.619, 6.972, 20.393], [8.182, 10.286, 20.254], [4.885, 6.846, 18.82], [1.495, 0.213, 19.82], [8.623, 3.404, 22.485], [8.958, 1.589, 14.566], [0.806, 1.632, 17.1], [0.969, 8.639, 24.513], [4.624, 8.726, 20.882], [7.116, 3.621, 18.51], [10.332, 6.903, 18.898], [4.778, 5.141, 22.969], [8.657, 8.645, 24.449], [8.621, 10.392, 22.493], [2.216, 8.371, 20.267], [5.898, 3.394, 22.673], [3.408, 1.646, 24.451], [8.626, 6.903, 22.483], [4.508, 3.626, 18.678], [0.653, 6.898, 22.684], [3.401, 3.497, 20.327], [6.806, 10.153, 18.698], [9.875, 5.076, 20.81], [3.409, 8.636, 24.439], [7.367, 6.894, 24.065], [2.298, 5.436, 20.06], [10.033, 5.149, 22.97], [9.638, 10.309, 18.757], [7.371, 8.385, 20.226], [7.362, 3.399, 24.065], [3.374, 6.875, 22.491], [8.609, 6.801, 20.295], [3.378, 10.288, 20.368], [10.034, 8.644, 22.982], [3.368, 10.398, 22.494], [3.369, 3.386, 22.485], [3.407, 5.132, 24.445], [10.034, 1.647, 22.977], [0.967, 1.647, 24.507], [0.964, 5.147, 24.503], [7.365, 10.396, 24.073], [6.48, 8.278, 18.124], [1.321, 5.566, 13.923], [0.646, 3.397, 22.687], [2.118, 10.392, 24.082], [6.218, 8.642, 24.497], [0.647, 10.394, 22.699], [8.349, 3.282, 20.35], [5.994, 5.132, 19.213], [6.212, 5.145, 24.494], [4.215, 1.66, 20.797], [8.654, 5.153, 24.436], [0.615, 4.925, 19.119], [3.632, 9.926, 16.664], [7.449, 6.436, 18.569], [7.212, 1.622, 20.285], [2.117, 6.889, 24.076], [0.601, 8.843, 19.229], [1.679, 3.044, 19.468], [4.777, 1.646, 22.975], [9.808, 8.638, 20.845], [6.215, 1.652, 24.498], [9.725, 1.694, 20.814], [7.33, 5.086, 20.708], [4.785, 8.64, 22.972], [0.302, 1.608, 18.973], [5.893, 10.396, 22.688], [9.662, 3.414, 18.712], [2.118, 3.393, 24.074], [5.899, 6.891, 22.674], [4.67, 5.123, 20.867], [6.388, 3.66, 15.265], [3.63, 5.886, 12.636], [2.48, 10.318, 15.128], [6.182, 9.956, 13.863], [1.46, 6.92, 16.382], [4.714, 1.137, 16.215], [10.235, 10.26, 15.832], [8.153, 3.635, 16.556], [5.067, 8.585, 16.706], [1.768, 8.796, 17.5], [1.255, 4.993, 17.241], [6.435, 1.513, 14.819], [3.978, 0.164, 18.535], [3.396, 10.114, 12.788], [5.783, 5.954, 14.532], [7.449, 1.6, 16.718], [2.677, 2.962, 16.31], [5.91, 1.591, 18.263]]}, "structure_after_r2SCAN": {"cell_angstrom": [10.5, 10.5, 30.0], "elements": "Si Si Si O Si O Si O O O O Si Si Si Si O O Si O Si Si O O Si O Si O O Si O O Si O Si O Si Si O Si Si Si O O O O O O O O Si O O O O Si O O O O O O O O O O O O O O O O O O Hf Hf O O O O O O O O O Hf O O O O O O O O Hf O O O Hf O Hf O O Hf O Hf Hf Hf O O O Hf O O Hf Hf O O Hf O O Hf Hf O O O Hf Hf O O Hf Hf O Hf O O O O Hf Hf O O Hf O O O O O O Dy O Ba Dy O O O Dy O Ba Ba O Ba Dy", "tags": "101111000111011101011101101001101000010001110000010101001001000001010111211112112111222122212111221211221122222222112222112121111211212112121221111111111111111111", "positions_angstrom": [[2.669, 6.738, 13.635], [4.583, 10.281, 6.412], [7.151, 6.844, 11.193], [0.503, 3.131, 13.394], [9.568, 10.337, 11.188], [8.385, 3.978, 10.325], [7.96, 3.932, 8.798], [3.571, 0.845, 5.654], [2.392, 4.998, 7.916], [8.582, 5.745, 15.703], [6.036, 6.797, 10.016], [7.507, 8.951, 13.239], [2.43, 1.911, 6.171], [0.729, 4.639, 12.801], [3.196, 5.187, 11.254], [3.236, 1.163, 10.393], [4.439, 0.126, 8.015], [8.939, 7.313, 15.631], [9.932, 1.533, 7.671], [8.448, 4.368, 11.867], [9.768, 2.059, 13.156], [2.194, 8.149, 13.148], [4.771, 2.489, 9.193], [4.48, 2.346, 10.829], [4.112, 3.888, 11.172], [3.667, 1.329, 8.817], [3.183, 6.186, 9.978], [2.744, 3.464, 5.743], [8.448, 7.494, 6.969], [8.542, 9.663, 12.216], [5.301, 1.684, 11.982], [3.612, 7.319, 6.699], [8.272, 8.206, 16.794], [7.721, 10.218, 6.231], [0.664, 5.128, 6.05], [2.115, 6.365, 8.748], [6.062, 6.389, 8.438], [8.469, 2.945, 12.636], [2.249, 4.91, 6.292], [8.604, 1.15, 8.524], [9.87, 1.815, 6.067], [1.69, 4.627, 11.506], [10.346, 9.102, 10.43], [8.65, 7.09, 10.607], [9.361, 3.34, 5.729], [0.924, 1.578, 5.602], [7.606, 2.42, 8.339], [9.434, 7.773, 8.247], [8.337, 8.736, 5.929], [9.94, 7.658, 9.758], [4.711, 6.505, 7.578], [10.512, 7.627, 15.587], [7.852, 10.403, 7.843], [10.385, 0.937, 12.093], [9.651, 4.77, 6.473], [9.295, 4.494, 8.046], [0.723, 6.671, 9.572], [6.132, 10.405, 5.886], [3.072, 6.178, 5.643], [7.214, 5.436, 12.076], [4.128, 8.732, 6.113], [7.008, 7.414, 7.663], [8.808, 6.131, 6.139], [6.715, 4.896, 8.427], [2.352, 7.602, 7.709], [8.255, 7.89, 14.208], [8.712, 0.802, 5.487], [3.421, 6.662, 15.077], [2.51, 1.845, 7.798], [8.884, 0.762, 10.048], [6.605, 7.956, 12.24], [9.778, 5.163, 12.319], [9.131, 1.502, 24.485], [4.051, 6.829, 20.453], [8.665, 10.13, 20.307], [5.335, 6.697, 18.893], [1.946, 0.074, 19.819], [9.1, 3.253, 22.531], [9.255, 1.367, 14.477], [1.39, 1.392, 17.088], [1.446, 8.488, 24.559], [5.069, 8.567, 20.933], [7.557, 3.473, 18.69], [10.837, 6.757, 18.862], [5.255, 4.99, 23.015], [9.134, 8.494, 24.495], [9.098, 10.242, 22.539], [2.675, 8.218, 20.209], [6.375, 3.244, 22.719], [3.885, 1.495, 24.497], [9.103, 6.752, 22.53], [4.961, 3.494, 18.746], [1.13, 6.747, 22.73], [3.843, 3.342, 20.379], [7.265, 10.004, 18.78], [10.358, 4.931, 20.838], [3.886, 8.486, 24.485], [7.844, 6.744, 24.111], [2.755, 5.264, 20.125], [10.51, 4.998, 23.016], [10.077, 10.183, 18.801], [7.844, 8.212, 20.278], [7.839, 3.248, 24.111], [3.851, 6.724, 22.537], [9.101, 6.656, 20.329], [3.812, 10.132, 20.417], [10.511, 8.493, 23.028], [3.845, 10.247, 22.54], [3.846, 3.235, 22.531], [3.884, 4.981, 24.491], [10.511, 1.496, 23.023], [1.444, 1.496, 24.554], [1.441, 4.996, 24.549], [7.842, 10.246, 24.119], [6.897, 8.13, 18.215], [1.429, 5.606, 13.89], [1.123, 3.246, 22.733], [2.595, 10.242, 24.129], [6.695, 8.491, 24.543], [1.124, 10.243, 22.745], [8.844, 3.13, 20.424], [6.454, 5.003, 19.338], [6.69, 4.995, 24.54], [4.679, 1.508, 20.826], [9.131, 5.002, 24.482], [1.093, 4.755, 19.151], [4.132, 9.786, 16.712], [7.913, 6.259, 18.602], [7.712, 1.464, 20.39], [2.594, 6.738, 24.122], [1.048, 8.746, 19.197], [2.156, 2.882, 19.442], [5.254, 1.495, 23.021], [10.3, 8.478, 20.86], [6.692, 1.501, 24.544], [10.237, 1.577, 20.845], [7.815, 4.975, 20.803], [5.262, 8.49, 23.018], [0.748, 1.448, 18.913], [6.37, 10.245, 22.735], [10.118, 3.274, 18.717], [2.595, 3.242, 24.12], [6.376, 6.74, 22.72], [5.121, 4.971, 20.931], [6.703, 3.632, 15.484], [3.714, 6.003, 12.566], [3.191, 10.311, 15.065], [6.528, 9.98, 13.926], [1.732, 6.787, 16.477], [5.263, 1.013, 16.419], [11.156, 10.165, 15.329], [8.52, 3.699, 16.756], [5.487, 8.382, 16.734], [2.213, 8.716, 17.439], [1.71, 4.825, 17.273], [6.93, 1.469, 15.038], [4.474, -0.058, 18.61], [4.058, 9.943, 12.715], [6.053, 5.924, 14.695], [7.964, 1.624, 16.865], [3.306, 2.868, 16.513], [6.386, 1.45, 18.413]]}, "notes_on_the_results": {"known_limit": "Where our DFT code holds a lanthanide's 4f shell in the core, it uses pslibrary's PAW files with an added f projector. That projector was set by agreement with VASP, so a repeat in VASP isn't wholly independent. "}, "run_times": ["melt and quench of 2 cells with the learned potential PET-MAD, 64 runs (162 atoms): 2,044 to 5,319 s each on 4 vCPUs (AMD EPYC, Intel Xeon).", "r²SCAN relaxation in our DFT code, 128 runs (162 atoms): 120 to 1,355 s each on 16 vCPUs (AMD EPYC, Intel Xeon).", "HSE06 single point in our DFT code, 4 runs (162 atoms): 487 to 841 s each on 16 vCPUs (AMD EPYC)."]}